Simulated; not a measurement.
{"material": "amorphous Al₀.₈Zn₀.₂O₁.₄ on 4H-SiC", "family": "amorphous insulators on GaN and silicon carbide", "design": {"channel": "4H-SiC", "host": "Al", "guest": "Zn", "share": 0.2, "nitrogen": 0}, "what": "one cell of amorphous Al₀.₈Zn₀.₂O₁.₄", "formula": "Al44Zn11O77", "method": "Quenched from the melt with the learned potential PET-MAD, which also gave the vibrations, and relaxed with its cell in r²SCAN (our DFT code). The gap with vibrations is from one snapshot, so its difference from the gap at rest is noisy. A gap is at Γ. It passes over one filled level for every 20 anions, and up to as many empty ones that are spread over fewer than ten atoms. Our DFT code is version 0.2.0, and VASP is version 6.6.1, in our patched build r10. PET-MAD gives forces in two ways, as the gradient of its energy and by a quicker direct prediction, which needn't agree with it. This cell was quenched with the gradient, and the glasses in the method's own check against measurements with the direct forces. The optical permittivity is from r²SCAN in VASP.", "check_against_measurements": {"summary": "Barriers for holes were compared with 18 photoemission values from three groups, mostly of simple oxides on GaN. A change of insulator within one group's values was 0.63 eV off, against 1.03 eV for predicting no change, but among the metal oxides alone it was hardly better than predicting no change. Barriers for electrons failed the same check (1.6 eV off, no better than no change), and oxynitrides, the interface's own dipole and the other properties are unchecked.", "properties": {"barrier for holes": {"bar": "missed, with an error in a change of 0.63 eV, where 0.5 was allowed and predicting no change gives 1.03", "least_change_taken_as_resolved": "0.65 eV"}}, "failed": {"barrier for electrons": "an error in a change of 1.63 eV, against a bar of 0.50 and 1.60 for predicting no change"}}, "known_limit": "Against 12 measured cases on GaN and SiC, ten of this method's conduction edges were within about 0.8 eV, as often high as low. MgO's was about 3 eV too low, and that of an oxide of Al and Ti 1.5 eV too high. So a change in the barrier for electrons between insulators was no better than predicting none.", "caveats": ["By our own rule, a cell is partly crystallised if its cations' strongest Bragg peak is over half a perfect crystal's. Glassy ones have 0.15 to 0.4 of it, and some lie between.", "The hybrid's gaps of these glasses can miss those of real films by about 2 eV either way. Silica's is 9.9 eV against a measured 8.9 (Afanas'ev and Stesmans, 2000), and MgO's barriers on GaN are 2.3 eV for holes and 0.1 for electrons, against a measured 1.2 and 2.8 (Supardan and colleagues, 2019)."], "quench_ps": 14.7, "partly_crystallised": false, "density_g_cm3": 3.416, "optical_permittivity_zz": 2.826, "gap_ev": {"r2scan": 3.646, "hse06": 4.843, "dielectric_dependent_pbe0": 6.631, "dielectric_dependent_pbe0_with_vibrations": 6.296}, "cations": {"Al": {"anions_around": 4.409, "median_bond_angstrom": 1.795}, "Zn": {"anions_around": 3.818, "median_bond_angstrom": 1.973}}, "largest_force_left_ev_angstrom": 0.037, "structure_from_learned_potential": {"lattice_angstrom": [[11.535, 0.0, 0.0], [0.0, 11.535, 0.0], [0.0, 0.0, 11.535]], "sites_fractional": [["O", 0.4324, 0.5685, 0.1292], ["O", 0.9729, 0.1975, 0.5125], ["O", 0.937, 0.8268, 0.2901], ["Al", 0.5053, 0.3643, 0.6361], ["Al", 0.326, 0.0334, 0.9402], ["Zn", 0.4936, 0.9832, 0.2232], ["O", 0.5739, 0.5693, 0.9083], ["O", 0.2392, 0.7147, 0.1429], ["Al", 0.7815, 0.4558, 0.4334], ["O", 0.7007, 0.459, 0.3009], ["Al", 0.881, 0.4775, 0.7725], ["Zn", 0.5027, 0.5774, 0.748], ["O", 0.5095, 0.3589, 0.2176], ["Al", 0.0337, 0.2957, 0.925], ["Zn", 0.8472, 0.01, 0.7526], ["O", 0.848, 0.7807, 0.8676], ["Al", 0.2372, 0.2223, 0.0388], ["Zn", 0.18, 0.4253, 0.2651], ["O", 0.9681, 0.2137, 0.0316], ["Al", 0.2752, 0.879, 0.3859], ["Al", 0.5488, 0.5104, 0.2278], ["Al", 0.4259, 0.8357, 0.0076], ["O", 0.1718, 0.3387, 0.9707], ["Zn", 0.2081, 0.714, 0.58], ["O", 0.4861, 0.6001, 0.3283], ["O", 0.7685, 0.321, 0.5006], ["Al", 0.2867, 0.2839, 0.4775], ["O", 0.3619, 0.3674, 0.5862], ["O", 0.5907, 0.9346, 0.7213], ["O", 0.1704, 0.9039, 0.2802], ["O", 0.799, 0.5579, 0.8964], ["O", 0.1914, 0.5925, 0.9311], ["O", 0.337, 0.7445, 0.3542], ["O", 0.6523, 0.6245, 0.1531], ["O", 0.8712, 0.6378, 0.2565], ["Zn", 0.7031, 0.9397, 0.406], ["O", 0.8397, 0.4487, 0.1029], ["Al", 0.9893, 0.5631, 0.5741], ["Zn", 0.8498, 0.2847, 0.1165], ["Al", 0.1876, 0.8602, 0.134], ["O", 0.0549, 0.3066, 0.3113], ["O", 0.2037, 0.3997, 0.7506], ["Al", 0.649, 0.7831, 0.116], ["Al", 0.2731, 0.4936, 0.636], ["O", 0.7852, 0.1253, 0.646], ["O", 0.2499, 0.0042, 0.814], ["O", 0.2563, 0.2174, 0.189], ["O", 0.6177, 0.7951, 0.954], ["O", 0.5925, 0.0366, 0.47], ["Al", 0.1423, 0.6147, 0.0723], ["O", 0.4711, 0.9656, 0.9341], ["Al", 0.2389, 0.4552, 0.8863], ["O", 0.3398, 0.6006, 0.5454], ["O", 0.9713, 0.4309, 0.8961], ["Al", 0.4429, 0.059, 0.4652], ["Al", 0.3966, 0.2588, 0.274], ["O", 0.8016, 0.7973, 0.082], ["O", 0.0447, 0.0784, 0.2148], ["Al", 0.3877, 0.686, 0.219], ["O", 0.3007, 0.9235, 0.0517], ["O", 0.0081, 0.9687, 0.4542], ["Al", 0.9373, 0.8546, 0.5304], ["O", 0.5012, 0.3674, 0.788], ["O", 0.3919, 0.9696, 0.3534], ["Al", 0.4533, 0.3096, 0.9176], ["O", 0.8648, 0.011, 0.0858], ["O", 0.3333, 0.5694, 0.7662], ["O", 0.743, 0.9908, 0.8897], ["Al", 0.849, 0.9062, 0.9667], ["Al", 0.9316, 0.7589, 0.1524], ["O", 0.5395, 0.7379, 0.527], ["O", 0.1155, 0.7519, 0.7789], ["Al", 0.6469, 0.6382, 0.5792], ["Al", 0.7098, 0.6852, 0.869], ["O", 0.126, 0.044, 0.656], ["O", 0.1588, 0.0981, 0.9914], ["O", 0.654, 0.931, 0.1979], ["Al", 0.7389, 0.2745, 0.6443], ["O", 0.3871, 0.0096, 0.5977], ["Zn", 0.6545, 0.4192, 0.8788], ["O", 0.7968, 0.8265, 0.4699], ["Al", 0.8625, 0.708, 0.3922], ["Al", 0.0106, 0.0577, 0.0534], ["Al", 0.0158, 0.3335, 0.4558], ["O", 0.1381, 0.5636, 0.5962], ["O", 0.4086, 0.2005, 0.4214], ["O", 0.4816, 0.1475, 0.1896], ["O", 0.98, 0.0011, 0.8909], ["Zn", 0.6141, 0.072, 0.6346], ["O", 0.6536, 0.6802, 0.726], ["O", 0.9797, 0.7068, 0.4968], ["O", 0.0427, 0.8738, 0.0901], ["Al", 0.0792, 0.0876, 0.5193], ["Al", 0.2605, 0.9466, 0.6631], ["O", 0.3642, 0.1877, 0.9564], ["Al", 0.7632, 0.0451, 0.1917], ["Al", 0.2578, 0.7015, 0.821], ["O", 0.4823, 0.7979, 0.1466], ["O", 0.3788, 0.7137, 0.9327], ["O", 0.7221, 0.1927, 0.1636], ["Al", 0.1041, 0.0642, 0.8146], ["O", 0.7596, 0.6022, 0.4801], ["Al", 0.5835, 0.2484, 0.1367], ["O", 0.324, 0.8057, 0.7148], ["O", 0.1479, 0.3261, 0.5423], ["O", 0.3011, 0.366, 0.3479], ["O", 0.2167, 0.87, 0.5253], ["O", 0.7637, 0.3749, 0.7571], ["O", 0.9401, 0.4692, 0.4486], ["O", 0.9177, 0.6162, 0.7053], ["O", 0.3726, 0.4334, 0.9588], ["Al", 0.1356, 0.1809, 0.282], ["Al", 0.0213, 0.9501, 0.3003], ["Al", 0.9135, 0.5306, 0.9978], ["O", 0.0569, 0.2167, 0.7938], ["Al", 0.09, 0.3258, 0.6865], ["O", 0.5851, 0.3027, 0.9941], ["O", 0.8133, 0.0516, 0.3347], ["O", 0.5903, 0.2405, 0.6258], ["O", 0.1881, 0.1384, 0.4215], ["O", 0.5716, 0.5013, 0.6035], ["O", 0.1147, 0.4925, 0.1461], ["O", 0.9905, 0.652, 0.0515], ["O", 0.929, 0.8791, 0.6768], ["Al", 0.9634, 0.7549, 0.7662], ["Al", 0.6072, 0.9303, 0.8694], ["O", 0.9688, 0.4116, 0.6599], ["Zn", 0.4756, 0.8453, 0.6442], ["Al", 0.4303, 0.6637, 0.4503], ["Al", 0.4377, 0.5738, 0.9792], ["Al", 0.7729, 0.5439, 0.1995], ["Zn", 0.8185, 0.1561, 0.4607]]}, "structure_after_r2scan": {"lattice_angstrom": [[11.455, -0.009, 0.227], [-0.009, 11.337, 0.263], [0.227, 0.263, 11.757]], "sites_fractional": [["O", 0.4346, 0.5698, 0.1378], ["O", 0.9741, 0.1829, 0.5155], ["O", 0.9204, 0.8285, 0.2857], ["Al", 0.5089, 0.3778, 0.6423], ["Al", 0.3132, 0.0355, 0.9454], ["Zn", 0.4928, 0.9812, 0.2221], ["O", 0.5769, 0.5726, 0.9104], ["O", 0.2312, 0.6996, 0.1518], ["Al", 0.7881, 0.4529, 0.4317], ["O", 0.7039, 0.456, 0.3071], ["Al", 0.8849, 0.47, 0.7681], ["Zn", 0.5074, 0.5817, 0.7546], ["O", 0.5154, 0.3617, 0.2182], ["Al", 0.0407, 0.293, 0.9198], ["Zn", 0.8017, 0.9787, 0.7282], ["O", 0.8474, 0.7789, 0.8657], ["Al", 0.2391, 0.2265, 0.0438], ["Zn", 0.1721, 0.4207, 0.2575], ["O", 0.9728, 0.2097, 0.0282], ["Al", 0.2669, 0.8931, 0.387], ["Al", 0.5498, 0.5139, 0.2364], ["Al", 0.4277, 0.835, 0.008], ["O", 0.1767, 0.338, 0.9613], ["Zn", 0.1961, 0.725, 0.5896], ["O", 0.4814, 0.6016, 0.3356], ["O", 0.7747, 0.316, 0.5016], ["Al", 0.3023, 0.3198, 0.4759], ["O", 0.3706, 0.3926, 0.5829], ["O", 0.6018, 0.9361, 0.723], ["O", 0.1611, 0.8923, 0.2834], ["O", 0.7983, 0.5532, 0.8888], ["O", 0.188, 0.5963, 0.9302], ["O", 0.3361, 0.7561, 0.3534], ["O", 0.6543, 0.6246, 0.1596], ["O", 0.8758, 0.6319, 0.2557], ["Zn", 0.6928, 0.9355, 0.4102], ["O", 0.8344, 0.4469, 0.0985], ["Al", 0.9943, 0.5572, 0.5673], ["Zn", 0.8536, 0.2794, 0.1119], ["Al", 0.1851, 0.8499, 0.1422], ["O", 0.0587, 0.2976, 0.3201], ["O", 0.2073, 0.407, 0.7472], ["Al", 0.6485, 0.7842, 0.1172], ["Al", 0.2802, 0.5125, 0.6399], ["O", 0.7718, 0.1165, 0.6358], ["O", 0.2461, 0.0144, 0.816], ["O", 0.2546, 0.2282, 0.1922], ["O", 0.6131, 0.7969, 0.9569], ["O", 0.5904, 0.0488, 0.4649], ["Al", 0.1365, 0.6077, 0.0712], ["O", 0.4657, 0.9705, 0.9303], ["Al", 0.2462, 0.4616, 0.8804], ["O", 0.3485, 0.6333, 0.5629], ["O", 0.9718, 0.4282, 0.8908], ["Al", 0.4392, 0.0675, 0.4601], ["Al", 0.3925, 0.266, 0.2703], ["O", 0.801, 0.7968, 0.0766], ["O", 0.0388, 0.0753, 0.2134], ["Al", 0.3816, 0.6845, 0.2256], ["O", 0.2971, 0.9131, 0.0526], ["O", 0.9986, 0.9553, 0.4561], ["Al", 0.9241, 0.8421, 0.5317], ["O", 0.4994, 0.3748, 0.7911], ["O", 0.3923, 0.9774, 0.3553], ["Al", 0.4557, 0.3124, 0.9227], ["O", 0.8639, 0.0093, 0.0836], ["O", 0.3349, 0.5731, 0.7723], ["O", 0.743, 0.993, 0.8864], ["Al", 0.8529, 0.9115, 0.9614], ["Al", 0.9285, 0.7587, 0.1498], ["O", 0.5492, 0.754, 0.5182], ["O", 0.12, 0.7483, 0.7638], ["Al", 0.6555, 0.6517, 0.5762], ["Al", 0.707, 0.6855, 0.8671], ["O", 0.1247, 0.0352, 0.655], ["O", 0.1686, 0.0951, 0.0104], ["O", 0.6543, 0.9255, 0.2028], ["Al", 0.7379, 0.2692, 0.6435], ["O", 0.3966, 0.0249, 0.602], ["Zn", 0.6626, 0.4193, 0.88], ["O", 0.7854, 0.8168, 0.4758], ["Al", 0.861, 0.7062, 0.3862], ["Al", 0.0156, 0.0503, 0.0559], ["Al", 0.0188, 0.3229, 0.4617], ["O", 0.1451, 0.5627, 0.5815], ["O", 0.3989, 0.2123, 0.4199], ["O", 0.4771, 0.1507, 0.1918], ["O", 0.9901, 0.9919, 0.9013], ["Zn", 0.5852, 0.0794, 0.6296], ["O", 0.6567, 0.691, 0.7229], ["O", 0.9768, 0.7022, 0.4888], ["O", 0.0441, 0.8675, 0.0948], ["Al", 0.0785, 0.0685, 0.5173], ["Al", 0.2687, 0.9546, 0.6687], ["O", 0.3669, 0.1887, 0.9611], ["Al", 0.7663, 0.0398, 0.195], ["Al", 0.263, 0.7073, 0.8255], ["O", 0.4797, 0.8008, 0.1475], ["O", 0.3795, 0.7122, 0.9385], ["O", 0.7218, 0.189, 0.164], ["Al", 0.096, 0.0577, 0.8039], ["O", 0.7624, 0.5981, 0.4763], ["Al", 0.5856, 0.25, 0.1378], ["O", 0.3353, 0.8192, 0.7288], ["O", 0.1574, 0.3113, 0.5394], ["O", 0.3039, 0.3873, 0.3391], ["O", 0.2277, 0.8799, 0.5327], ["O", 0.7656, 0.3684, 0.7531], ["O", 0.948, 0.4643, 0.4487], ["O", 0.9237, 0.6123, 0.6996], ["O", 0.3736, 0.4374, 0.965], ["Al", 0.1331, 0.1698, 0.2822], ["Al", 0.0123, 0.9473, 0.3049], ["Al", 0.9119, 0.5287, 0.9898], ["O", 0.0645, 0.2145, 0.7928], ["Al", 0.1028, 0.3246, 0.6835], ["O", 0.5874, 0.3046, 0.9947], ["O", 0.8135, 0.0467, 0.3351], ["O", 0.5856, 0.2491, 0.6284], ["O", 0.1806, 0.0952, 0.4046], ["O", 0.5766, 0.5153, 0.6096], ["O", 0.1043, 0.4746, 0.1338], ["O", 0.9853, 0.6492, 0.0472], ["O", 0.9208, 0.8712, 0.6729], ["Al", 0.9637, 0.749, 0.7641], ["Al", 0.6041, 0.9357, 0.8714], ["O", 0.977, 0.4062, 0.6565], ["Zn", 0.4866, 0.8413, 0.65], ["Al", 0.4336, 0.6823, 0.45], ["Al", 0.442, 0.5743, 0.9904], ["Al", 0.7767, 0.5402, 0.1999], ["Zn", 0.8179, 0.1459, 0.4619]]}, "run_times": ["r²SCAN and HSE06 on the channel's crystal in our DFT code (8 atoms): 8 s on 16 vCPUs (Intel Xeon).", "melt and quench of the insulator on the channel with PET-MAD, 10 runs (300 atoms): 749 to 1,697 s each on 16 vCPUs (AMD EPYC, Intel Xeon).", "r²SCAN relaxation of the stack in our DFT code, 10 runs (396 atoms): 155 to 373 s each on 16 vCPUs (AMD EPYC, Intel Xeon).", "melt, quench and vibrations of the glass with PET-MAD, on its energy's gradient, 6 runs (132 atoms): 2,473 to 5,121 s each on 4 vCPUs (AMD EPYC, Intel Xeon).", "r²SCAN relaxation of the glass in our DFT code, 6 runs (132 atoms): 145 to 935 s each on 16 vCPUs (AMD EPYC, Intel Xeon).", "levels of the glass in our DFT code, once with HSE06 and twice with dielectric-dependent PBE0, 6 runs (132 atoms): 199 to 347 s each on 16 vCPUs (AMD EPYC, Intel Xeon)."]}